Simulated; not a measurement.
{"series": "Adsorption of HBr on F-ended (0001) faces of semiconductors", "what_changes": "the compound", "about": "These values are gathered from the members' own records, and the series may have further members that aren't given here. A pair of members is compared in the methods that have both. The methods disagree on it if two put it in opposite orders, each by more than any stated margin, and it's otherwise too close to tell if one is within that margin. Signs are counted likewise. A percentage is null where the mean size is within the margin. Agreement between methods doesn't show that they're right.", "quantities": [{"quantity": "adsorption energy, in eV", "methods_and_checks": ["Plane-wave PAW DFT, with one adsorbate in a periodic slab's cell. A learned potential proposed the poses, r²SCAN+rVV10 relaxed the best, and the other functionals took its lowest structure, which they relaxed again on metals and left as it was elsewhere, so another form may be lower in them. Each value is for the lowest structure found in which the adsorbate stays whole, counted from the clean slab and the free adsorbate, and is negative for binding. A member that reacted in every start, or in effect in its lowest structure, is missing. Reactions weren't searched for and no barrier was calculated, so a member with no remark on a lower product may be only metastable too. Members can also differ in their cell, as each one's coverage shows, and unlike surfaces in their slab's thickness and in how fully they're ended."], "members": [{"member": "AlN(0001), with three F for every four top Al atoms", "note": "1.0 per nm²; Br bonded to the surface's Al at 2.46 Å, hydrogen-bonded, with 4 Al–F bonds of the slab opened; the search also met a lower product of a reaction, at -1.37 eV in r²SCAN+rVV10; its class is unchecked against measurements", "r²SCAN+rVV10": -1.13, "rev-vdW-DF2": -0.91, "RPBE-D3": -1.03, "HSE06-D3": -1.22, "ωB97M-V": -0.92}, {"member": "GaN(0001), with three F for every four top Ga atoms", "note": "1.0 per nm²; hydrogen-bonded; the search also met a lower product of a reaction, at -1.88 eV in r²SCAN+rVV10; its class is unchecked against measurements", "r²SCAN+rVV10": -0.19, "rev-vdW-DF2": -0.15, "RPBE-D3": -0.17, "HSE06-D3": -0.21, "ωB97M-V": -0.17}], "agreement": {"margin": 0.05, "all methods": {"on_each_member's_sign": {"agree": 2, "disagree": 0}, "on_each_pair's_order": {"agree": 1, "disagree": 0}}, "rev-vdW-DF2 against r²SCAN+rVV10": {"on_each_member's_sign": {"agree": 2, "disagree": 0}, "on_each_pair's_order": {"agree": 1, "disagree": 0}, "mean_difference": 0.13, "mean_absolute_difference_as_percent_of_the_mean_size": 19.7, "mean_absolute_difference_in_changes_between_members_as_percent_of_their_mean_size": 19.1}, "RPBE-D3 against r²SCAN+rVV10": {"on_each_member's_sign": {"agree": 2, "disagree": 0}, "on_each_pair's_order": {"agree": 1, "disagree": 0}, "mean_difference": 0.06, "mean_absolute_difference_as_percent_of_the_mean_size": 9.1, "mean_absolute_difference_in_changes_between_members_as_percent_of_their_mean_size": 8.5}, "HSE06-D3 against r²SCAN+rVV10": {"on_each_member's_sign": {"agree": 2, "disagree": 0}, "on_each_pair's_order": {"agree": 1, "disagree": 0}, "mean_difference": -0.055, "mean_absolute_difference_as_percent_of_the_mean_size": 8.3, "mean_absolute_difference_in_changes_between_members_as_percent_of_their_mean_size": 7.4}, "ωB97M-V against r²SCAN+rVV10": {"on_each_member's_sign": {"agree": 2, "disagree": 0}, "on_each_pair's_order": {"agree": 1, "disagree": 0}, "mean_difference": 0.115, "mean_absolute_difference_as_percent_of_the_mean_size": 17.4, "mean_absolute_difference_in_changes_between_members_as_percent_of_their_mean_size": 20.2}}}]}